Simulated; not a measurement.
{"formula": "FeRuIrGa", "space_group": "F-43m", "property": "plasma frequency and Fermi velocity", "method": {"name": "r²SCAN", "program": "The DFT code and BoltzTraP2 26.3.1", "known_error": "In our tests on 28 metals, its plasma frequencies missed the measured ones by 13% in the median and were mostly too high, most of all in the magnets Fe and FeSn, at 1.7 and 2.6 times the measured."}, "notes": ["BoltzTraP2 interpolated the bands from 145 irreducible k-points. The sums over the Fermi surface are at 300 K, without spin–orbit coupling. The plasma frequency is Drude's, unscreened. All electrons are taken to have one mean free path λ, which isn't calculated. Correlations that make electrons heavier are left out.", "These are the figures of the magnetic order that is given, and can change much with that order.", "The remaining notes are on the crystal's structure and ground state.", "r²SCAN can give a metal moments that are too large, or that the real one lacks, and can choose the wrong order."], "values": {"plasma_frequency_eV": 4.92, "rms_fermi_velocity_1e5_m_per_s": 5.98, "resistivity_times_mean_free_path_1e-16_ohm_m2": 12.9, "spin_polarisation_of_current_percent": 70}, "structure": {"cell": {"a": 5.989}, "sites": [["Fe", "4a", 0, 0, 0], ["Ru", "4c", 0.25, 0.25, 0.25], ["Ir", "4d", 0.75, 0.75, 0.75], ["Ga", "4b", 0.5, 0.5, 0.5]], "relaxed_in": "r²SCAN", "starting_structure": "a calculated one from the Alexandria database"}, "ground_state": {"method": "r²SCAN", "program": "dft", "energy_above_hull_meV_per_atom": 0, "magnetic_order": "ferromagnetic"}, "notes_on_the_results": {"notes": ["The mean plasma frequency is 4.54 eV for the majority spin and 1.91 eV for the minority spin, which add in squares. In these sums the two spins have 0.28 and 0.07 states per eV and atom, with root-mean-square velocities of 6.18 and 5.11 × 10⁵ m/s. With one relaxation time, the current's spin polarisation is 70%, in favour of the majority spin."]}, "run_times": {"this_property": ["r²SCAN single point with band energies, 3 runs (4 atoms, 16×16×16 k-mesh, spin-polarised): from 26 s (bands at 56 k-points) to 41 s (bands at 320 k-points) on 4 vCPUs (AMD EPYC), summing to 95 s.", "BoltzTraP2, band interpolation and Boltzmann transport, 2 runs (4 atoms, 9 bands): 18 s (56 irreducible k-points) and 21 s (145 irreducible k-points) on 4 vCPUs (Intel Xeon).", "Together these used 8.9 vCPU-minutes."]}}